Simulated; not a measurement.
{"formula": "La7NiRh4", "space_group": "Cm", "property": "plasma frequency and Fermi velocity", "method": {"name": "r²SCAN", "program": "The DFT code and BoltzTraP2 26.3.1", "known_error": "In our tests on 28 metals, its plasma frequencies missed the measured ones by 13% in the median and were mostly too high, most of all in the magnets Fe and FeSn, at 1.7 and 2.6 times the measured."}, "notes": ["BoltzTraP2 interpolated the bands from 1487 irreducible k-points. The sums over the Fermi surface are at 300 K, without spin–orbit coupling. The plasma frequency is Drude's, unscreened. All electrons are taken to have one mean free path λ, which isn't calculated. Correlations that make electrons heavier are left out."], "values": {"plasma_frequency_eV": 2.48, "rms_fermi_velocity_1e5_m_per_s": 3.15, "resistivity_times_mean_free_path_1e-16_ohm_m2": 27.2, "lowest_plasma_frequency_eV": 2.32, "highest_plasma_frequency_eV": 2.7, "resistivity_times_mean_free_path_along_best_axis_1e-16_ohm_m2": 23.2, "resistivity_times_mean_free_path_along_worst_axis_1e-16_ohm_m2": 30.1}, "structure": {"cell": {"a": 13.651, "b": 4.038, "c": 12.417, "beta": 105.07}, "sites": [["La", "2a", 0, 0, 0], ["La", "2a", 0.0882, 0, 0.5715], ["La", "2a", 0.3065, 0, 0.422], ["La", "2a", 0.3886, 0, 0.7294], ["La", "2a", 0.5461, 0, 0.2925], ["La", "2a", 0.6987, 0, 0.8378], ["La", "2a", 0.7806, 0, 0.1442], ["Ni", "2a", 0.9294, 0, 0.3587], ["Rh", "2a", 0.044, 0, 0.784], ["Rh", "2a", 0.1576, 0, 0.2132], ["Rh", "2a", 0.3466, 0, 0.9678], ["Rh", "2a", 0.7364, 0, 0.5895]], "relaxed_in": "r²SCAN", "starting_structure": "a calculated one from the Alexandria database"}, "ground_state": {"method": "r²SCAN", "program": "dft", "energy_above_hull_meV_per_atom": 31, "magnetic_order": "none"}, "notes_on_the_results": {"notes": ["The plasma frequency is 2.70 eV at 3° from [101], 2.41 at 9° from [10−1] and 2.32 along b, with a root mean square of 2.48. On their own k-mesh, these sums have 0.65 states per eV and atom at the Fermi level.", "The resistivity times λ is 23.2 × 10⁻¹⁶ Ω m² at 8° from [101], 29.4 at 2° from [10−1] and 30.1 along b, with a harmonic mean of 27.2."]}, "run_times": {"this_property": ["r²SCAN single point with band energies, 8 runs (12 atoms, 150 k-points): from 24 s (bands at 64 k-points) to 2.8 min (bands at 744 k-points) on 16 vCPUs (AMD EPYC), summing to 12 min.", "BoltzTraP2, band interpolation and Boltzmann transport, 4 runs (12 atoms): from 3 s (6 bands, 64 irreducible k-points) to 13 s (7 bands, 1,487 irreducible k-points) on 4 vCPUs (AMD EPYC), summing to 25 s.", "Together these used 3.2 vCPU-hours."]}}